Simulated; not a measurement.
{"defect": "interstitial O", "place": "0.1 Å into the amorphous HfO₂ from interface 2, amorphous InGa₃Zn₂O₈ over amorphous HfO₂", "stack": "amorphous HfO₂ on amorphous InGa₃Zn₂O₈", "series": ["interstitial O in a stack of amorphous HfO₂ on amorphous InGa₃Zn₂O₈, by its depth at interface 2, amorphous InGa₃Zn₂O₈ over amorphous HfO₂"], "model": "The clean cell has 260 atoms and is 11.0 × 11.0 Å in the plane. It repeats 14 Å of amorphous InGa₃Zn₂O₈ and 12 Å of amorphous HfO₂, with no vacuum. The periodic stack has 14 Å of amorphous InGa₃Zn₂O₈ and 12 Å of amorphous HfO₂, with two abrupt interfaces and no hydrogen. Both glasses were melted and quenched together, with walls to keep their cations from mixing, on the learned potential NEP89, and then annealed on the learned potential PET-MAD, while a restraint kept the layers from polarising along the normal. This one was chosen from 8 that r²SCAN relaxed, by their energies, gaps, built-in fields and odd coordinations. It was quenched as InGaZnO₄, and Ga then replaced half of the In, evenly in depth and on the sites with fewer neighbours. r²SCAN aged it by keeping whichever of 601 local disturbances lowered it, and relaxed its atoms and its period at a fixed area. The glass rearranged on that replacement, with atoms moving by up to 2.3 Å, so a site may have other neighbours than in the InGaZnO₄ stack. It is one model of many possible local structures.", "method": "Plane-wave PAW DFT in our DFT code, with waves that fade out about a cutoff of 510 eV and end at 561, the one k-point (¼, ¼, ¼) and 0.01 eV of Gaussian smearing. The meta-GGA r²SCAN and the screened hybrid HSE06 each relaxed all the atoms, at a fixed lattice. The learned potential PET-MAD, which knows no charge, relaxed 76 starts near this site and proposed 32 forms. Rough neutral single points, and then the relaxed states' orbitals, suggested which charges could be stable with the Fermi level between about -0.1 and 3.1 eV on HSE06's scale below. No charge past ±4 was tried, nor past ±2 in a cell that differs from the clean one only by an O atom or an added H. r²SCAN relaxed the likeliest forms, and some that were built by rule, with the charge +2, +1, 0, −1 or −2. In each charge that it held, it also relaxed any new form among the lowest two that another learned potential found from those forms and 32 or more distortions. That search had two rounds, whose starts and forms are counted together, repeats included. The second had more and other distortions, and handed up to twice as many forms to r²SCAN. HSE06 relaxed the lowest of them and further starts, with the charge +2, +1, 0, −1 or −2. Each charge's lowest state was then solved again, in every functional, with a free spin and a search for lower electronic states. A charge counts only if it stays at the defect. Its periodic images are removed by this study's own solution of Komsa and Pasquarello's model, with a Gaussian charge and a fitted dipole between layers of calculated permittivity, lined up at the far atoms. As a check, HSE06 relaxed each state again in a cell of twice the area, without that search. A layer's band edges are calculated apart, in the same functional on a k-mesh, and lined up by the potential at its inner atoms. They are the bulk material's, and lack a thin layer's confinement, though a monolayer's are those of the lone sheet. A crystal's have r²SCAN's shift from spin–orbit coupling, which nothing else has, and a glass's lie in the tails of its bands. No energy has vibrations or temperature.", "known_errors": "Against 10 measured levels of dangling bonds at Si and SiC under SiO₂, HSE06 was 0.58 eV off on average (28% of the gap). That failed our check, as it did no better between like cases than predicting no change. On Si its +1/0 levels were on average 0.31 eV too low (28%), and its 0/−1 levels 0.13 eV too high (12%). On SiC those of a C adatom over a second-layer C, which may not be the measured centre, were 2.01 eV too high (62%). Against 46 measured levels of main-group defects in bulk crystals, placed in the middle of such stacks' channels, HSE06 gave a value for 43, and was 0.13 eV off on average (7% of the gap). That missed our marks, but beat predicting no change between like cases. Against 24 measured levels of transition metals placed likewise, HSE06 was 0.18 eV off on average (13% of the gap). That passed our check. Against 9 measured levels in insulators, which are less surely assigned, HSE06 gave a value for 7, and was 0.54 eV off on average (8% of the insulator's calculated gap), mostly too low. That missed our marks, but beat predicting no change between like cases. Against 36 measured valence offsets at insulators, HSE06 was 0.73 eV off on average (36% of their size), mostly too low. That missed our marks, but beat predicting no change between like cases. HSE06's isotropic hyperfine couplings were a median of 22% from 9 measured ones. That missed our marks, but beat predicting no change between like cases. A 4×4 k-mesh moved r²SCAN's formation energies of seven defects by up to 0.03 eV (about 1%) in a stack on Si that is 12 Å wide, and a Si vacancy's by 0.18 eV (about 5%) in one of 11 Å. The search for forms had one round unless the method says two, and it can miss a lower one, above all in a glass. After one round, a harder search put some charge over 0.1 eV lower in r²SCAN in 18 of 70 random defects, by 0.55 eV on average (19% of those formation energies) and up to 1.3. After two, a third round did so in 8 of 50 others, by 0.47 eV on average (23% of those formation energies) and up to 1.0. A state with fewer than two unpaired electrons had our DFT code's light search for lower electronic states, and its standard one lowered none of 180 such states. In 139 defects, VASP's r²SCAN levels on the same structures differed by 0.02 eV on average (0.8% of the first layer's HSE06 gap).", "notes": ["In HSE06's charge 0, −1 and −2 the added atom has displaced one of the stack's own, which leaves O181 or O133 as the interstitial. ", "In HSE06's charge +1 the added atom has pushed one of the stack's own over 2 Å away. The place given is the added atom's, and the trap may lie several Å from it.", "A level within about 1 eV of an edge of amorphous InGa₃Zn₂O₈ may be that of a carrier which the glass traps by itself, beside the defect.", "In charge +2 it lies 1.7 Å into the amorphous InGa₃Zn₂O₈ from interface 2, amorphous InGa₃Zn₂O₈ over amorphous HfO₂.", "In charge +1 it lies 2.6 Å into the amorphous InGa₃Zn₂O₈ from interface 2, amorphous InGa₃Zn₂O₈ over amorphous HfO₂.", "In HSE06 the valence band of amorphous HfO₂ reaches into the gap of amorphous InGa₃Zn₂O₈, to 0.14 eV, so a level or a Fermi level under that lies in that band.", "At a level outside the gap of amorphous InGa₃Zn₂O₈, one of the two charges would in time give its carrier to those bands. It stays at the defect here, since this thin cell's gap is wider or its own atoms hold it.", "In the cell of twice the area, the stack rearranged far from the defect in charge +2, −1 and −2, so that gives no check."], "conventions": "Edges, levels and orbitals count from each functional's own valence edge of amorphous InGa₃Zn₂O₈, where that layer comes nearest to the defect. A formation energy has the Fermi level there, and exchanges atoms with O₂ molecules. Atoms keep their numbers in the clean stack. The near atoms' places count from the defect's centre, with z across the layers. Each is at its periodic image nearest that, so a bond may cross the cell's edge. An IAO charge is an atom's charge in our DFT code's intrinsic atomic orbitals. A distortion includes any shift of whole layers against each other, which so small a cell can exaggerate.", "band_edges_eV": {"HSE06": {"amorphous InGa₃Zn₂O₈": {"valence": 0.0, "conduction": 2.86}, "amorphous HfO₂": {"valence": 0.14, "conduction": 5.69}}, "HISS": {"amorphous InGa₃Zn₂O₈": {"valence": 0.0, "conduction": 3.81}, "amorphous HfO₂": {"valence": 0.2, "conduction": 6.56}}, "TASK": {"amorphous InGa₃Zn₂O₈": {"valence": 0.0, "conduction": 2.71}, "amorphous HfO₂": {"valence": -0.02, "conduction": 5.3}}, "r²SCAN": {"amorphous InGa₃Zn₂O₈": {"valence": 0.0, "conduction": 1.71}, "amorphous HfO₂": {"valence": 0.0, "conduction": 4.44}}}, "lowest held charges as the Fermi level rises through the gap of amorphous InGa₃Zn₂O₈": {"HSE06": ["+2", "+1", "0", "−2"], "HISS": ["+2", "+1", "0", "−2"], "TASK": ["0", "−2"], "r²SCAN": ["+1", "0", "−2"]}, "charge_transition_levels": [{"charges": "+2/+1", "eV": {"HSE06": 0.53, "HISS": 0.98, "TASK": -0.61, "r²SCAN": -0.41}, "against amorphous InGa₃Zn₂O₈": {"in the gap": ["HSE06", "HISS"], "under the valence edge": ["TASK", "r²SCAN"]}, "in_HSE06": {"both_charges_can_be_the_lowest": true, "note": "The two charges differ in their bonds, so the distortion and any relaxation energy include that rebonding, which may have a barrier.", "from the edges of amorphous InGa₃Zn₂O₈, eV": {"over_valence": 0.53, "under_conduction": 2.33}, "from the edges of amorphous HfO₂, eV": {"over_valence": 0.4, "under_conduction": 5.16}}}, {"charges": "+1/0", "eV": {"HSE06": 1.1, "HISS": 1.65, "TASK": -0.01, "r²SCAN": 0.11}, "against amorphous InGa₃Zn₂O₈": {"in the gap": ["HSE06", "HISS", "r²SCAN"], "under the valence edge": ["TASK"]}, "in_HSE06": {"both_charges_can_be_the_lowest": true, "mass_weighted_distortion_angstrom_root_u": 22.0, "note": "The two charges differ in their bonds, so the distortion and any relaxation energy include that rebonding, which may have a barrier.", "from the edges of amorphous InGa₃Zn₂O₈, eV": {"over_valence": 1.1, "under_conduction": 1.76}, "from the edges of amorphous HfO₂, eV": {"over_valence": 0.97, "under_conduction": 4.59}, "at the fixed atoms of charge +1": {"vertical_level_eV": 3.12, "relaxation_energy_eV": 2.02}, "eV in a cell of twice the area": 1.11}}, {"charges": "0/−1", "eV": {"HSE06": 2.88, "HISS": 3.54, "TASK": 2.02, "r²SCAN": 1.81}, "against amorphous InGa₃Zn₂O₈": {"over the conduction edge": ["HSE06", "r²SCAN"], "in the gap": ["HISS", "TASK"]}, "in_HSE06": {"both_charges_can_be_the_lowest": false, "mass_weighted_distortion_angstrom_root_u": 18.3, "note": "The two charges differ in their bonds, so the distortion and any relaxation energy include that rebonding, which may have a barrier.", "note_on_the_distortion": "Its largest move is O207's, about 5 Å from the defect, and may be a rearrangement of the stack's own. The atoms within 5 Å of the defect give 12.5 Å√u.", "from the edges of amorphous InGa₃Zn₂O₈, eV": {"over_valence": 2.88, "under_conduction": -0.02}, "from the edges of amorphous HfO₂, eV": {"over_valence": 2.74, "under_conduction": 2.81}}}, {"charges": "0/−2", "eV": {"HSE06": 2.24, "HISS": 2.77, "TASK": 1.43, "r²SCAN": 1.33}, "against amorphous InGa₃Zn₂O₈": {"in the gap": ["HSE06", "HISS", "TASK", "r²SCAN"]}, "in_HSE06": {"both_charges_can_be_the_lowest": true, "mass_weighted_distortion_angstrom_root_u": 23.1, "note": "The two charges differ in their bonds, so the distortion and any relaxation energy include that rebonding, which may have a barrier.", "note_on_the_distortion": "Its largest move is O207's, about 5 Å from the defect, and may be a rearrangement of the stack's own. The atoms within 5 Å of the defect give 14.2 Å√u.", "from the edges of amorphous InGa₃Zn₂O₈, eV": {"over_valence": 2.24, "under_conduction": 0.62}, "from the edges of amorphous HfO₂, eV": {"over_valence": 2.1, "under_conduction": 3.45}}}, {"charges": "−1/−2", "eV": {"HSE06": 1.59, "HISS": 2.01, "TASK": 0.83, "r²SCAN": 0.85}, "against amorphous InGa₃Zn₂O₈": {"in the gap": ["HSE06", "HISS", "TASK", "r²SCAN"]}, "in_HSE06": {"both_charges_can_be_the_lowest": false, "note": "The two charges differ in their bonds, so the distortion and any relaxation energy include that rebonding, which may have a barrier.", "from the edges of amorphous InGa₃Zn₂O₈, eV": {"over_valence": 1.59, "under_conduction": 1.27}, "from the edges of amorphous HfO₂, eV": {"over_valence": 1.46, "under_conduction": 4.1}, "at the fixed atoms of charge −1": {"vertical_level_eV": 3.39, "relaxation_energy_eV": 1.8}, "at the fixed atoms of charge −2": {"vertical_level_eV": 0.31, "relaxation_energy_eV": 1.28}}}], "U = E(q+1) + E(q−1) − 2E(q), in eV, by q": {"+1": {"HSE06": 0.57, "HISS": 0.66, "TASK": 0.6, "r²SCAN": 0.52}, "0": {"HSE06": 1.78, "HISS": 1.9, "TASK": 2.04, "r²SCAN": 1.7}, "−1": {"HSE06": -1.29, "HISS": -1.53, "TASK": -1.19, "r²SCAN": -0.96}}, "charge_states": [{"charge": "+2", "formation_energy_eV": {"HSE06": -1.01, "HISS": -2.12, "r²SCAN": 0.74}, "in_HSE06": {"net_spin_moment_mu_B": 0, "atoms": [{"atom": "O261", "bonds_angstrom": {"O181": 1.378, "O61": 1.448, "In39": 2.407}, "bond_angles_degrees": [99.3, 111.6, 112.7], "iao_charge": 0.01}, {"atom": "Ga8", "bonds_angstrom": {"O253": 1.836, "O112": 1.848, "O119": 1.868, "O211": 1.892}, "bond_angles_degrees": [98.1, 104.5, 107.1, 108.3, 115.8, 123.7], "iao_charge": 1.1, "iao_charge_in_the_clean_stack": 1.08}, {"atom": "O235", "bonds_angstrom": {"Ga4": 1.854, "Ga36": 1.906, "Zn42": 1.922}, "bond_angles_degrees": [89.0, 123.5, 136.5], "iao_charge": -0.93, "iao_charge_in_the_clean_stack": -0.94}, {"atom": "Ga20", "bonds_angstrom": {"O197": 1.827, "O218": 1.864, "O83": 1.883, "O82": 1.928}, "bond_angles_degrees": [83.2, 100.4, 103.8, 104.0, 116.2, 146.7], "iao_charge": 1.08, "iao_charge_in_the_clean_stack": 1.07}, {"atom": "O112", "bonds_angstrom": {"Ga8": 1.848, "Ga12": 1.863, "Zn42": 2.008}, "bond_angles_degrees": [107.9, 117.5, 121.8], "iao_charge": -0.91, "iao_charge_in_the_clean_stack": -0.83}, {"atom": "Ga27", "bonds_angstrom": {"O81": 1.869, "O240": 1.929, "O75": 1.945, "O234": 1.946, "O61": 2.011}, "iao_charge": 1.06, "iao_charge_in_the_clean_stack": 1.04}, {"atom": "O181", "bonds_angstrom": {"O261": 1.378, "Ga7": 2.033, "Zn43": 2.057}, "bond_angles_degrees": [102.6, 115.9, 123.0], "iao_charge": -0.48, "iao_charge_in_the_clean_stack": -0.88}, {"atom": "Ga36", "bonds_angstrom": {"O69": 1.808, "O222": 1.831, "O220": 1.902, "O235": 1.906}, "bond_angles_degrees": [88.0, 104.7, 108.7, 113.8, 116.5, 121.6], "iao_charge": 1.14, "iao_charge_in_the_clean_stack": 1.08}], "new_bonds_angstrom": {"Ga7–O181": 2.03, "In24–O222": 2.5, "Ga27–O234": 1.95, "Ga36–O235": 1.91, "In39–O204": 2.25, "In39–O261": 2.41, "O61–O261": 1.45, "O181–O261": 1.38}, "broken_bonds_angstrom": {"Ga8–O235": 2.98, "Ga20–O112": 2.78, "Ga27–O181": 2.97, "Ga36–O181": 3.21, "In39–O61": 3.25, "In39–O181": 2.96}, "largest_move_of_a_host_atom_angstrom": {"within 5 Å": 1.12, "beyond": 0.81}, "included_correction_for_periodic_images_eV": 0.15, "near_atoms_angstrom": {"O181": [0.33, 0.55, -0.45], "O261": [-0.08, -0.74, -0.7], "O61": [0.74, -1.37, -1.71], "Zn43": [2.12, 1.0, 0.47], "Ga27": [1.55, -2.12, -0.03], "Ga7": [0.33, 1.81, -2.05], "In39": [-2.32, -0.29, -1.46], "O102": [-2.64, 0.82, 0.23], "O240": [0.67, -2.14, 1.68], "O220": [-1.07, 0.13, 2.61], "O81": [2.84, -0.77, 0.01], "O225": [-0.85, 0.36, -2.82], "O70": [-2.31, -2.0, 0.03], "Ga36": [-0.23, 1.82, 2.44], "O133": [1.4, 2.67, -0.66], "O69": [1.56, 1.56, 2.27], "O222": [-0.89, 3.13, 1.34], "O75": [0.42, -3.63, -0.51], "O234": [2.65, -3.48, 0.83], "Ga4": [-0.98, 0.28, 4.44], "O235": [-0.5, 2.07, 4.31], "O119": [-3.37, 2.29, 4.86], "Zn42": [0.35, 3.04, 5.73], "O253": [-1.75, 5.01, 4.05], "Ga8": [-2.6, 3.94, 5.28], "O83": [-0.08, -3.92, 6.28], "O112": [-1.34, 3.68, 6.6], "O211": [-4.18, 4.85, 5.81], "Ga12": [-1.94, 2.97, 8.22], "Ga20": [-0.71, -4.88, 7.77], "O197": [-2.52, -4.65, 7.73], "O218": [0.71, 4.97, 8.19], "O82": [-0.3, -4.13, 9.5]}}, "higher_forms_without_the_electronic_search": {"r²SCAN": [{"eV_higher": 0.47, "net_spin_moment_mu_B": 0, "new_bonds_angstrom": {"In24–O222": 2.47, "Ga36–O235": 1.91, "In39–O204": 2.39, "In39–O261": 2.32, "O181–O261": 1.29}, "broken_bonds_angstrom": {"Ga8–O235": 2.9, "Ga20–O112": 2.54, "Ga36–O181": 2.79, "In39–O181": 3.08}}, {"eV_higher": 0.54, "net_spin_moment_mu_B": 0, "new_bonds_angstrom": {"In24–O222": 2.46, "Ga27–O234": 2.15, "Ga36–O235": 1.91, "In39–O204": 2.25, "In39–O261": 2.32, "O181–O261": 1.27}, "broken_bonds_angstrom": {"Ga8–O235": 2.9, "Ga20–O112": 2.51, "Ga36–O181": 2.87, "In39–O61": 3.07, "In39–O181": 3.18}}, {"eV_higher": 0.61, "net_spin_moment_mu_B": 0, "new_bonds_angstrom": {"Ga7–O261": 2.2, "Ga27–O234": 2.0, "Ga36–O261": 2.03, "In39–O204": 2.27, "Zn43–O245": 2.18, "O61–O181": 1.44, "Hf150–O207": 2.53, "O181–O261": 1.46}, "broken_bonds_angstrom": {"Ga27–O181": 2.43, "Ga36–O181": 2.9, "In39–O61": 3.2, "Zn43–O133": 3.51, "Zn43–O181": 3.37}}, {"eV_higher": 0.84, "net_spin_moment_mu_B": 0, "new_bonds_angstrom": {"Ga22–O68": 2.28, "In24–O222": 2.42, "Ga36–O261": 2.08, "Zn43–O245": 2.11, "O181–O261": 1.35}, "broken_bonds_angstrom": {"Ga36–O181": 2.4, "In39–O181": 3.16, "Zn43–O133": 3.28}}]}}, {"charge": "+1", "formation_energy_eV": {"HSE06": -0.48, "HISS": -1.14, "r²SCAN": 0.33}, "in_HSE06": {"net_spin_moment_mu_B": 1, "atoms": [{"atom": "O261", "bonds_angstrom": {"Ga13": 1.885, "Zn52": 1.954, "In39": 2.136}, "bond_angles_degrees": [113.6, 115.0, 130.4], "iao_charge": -0.93}, {"atom": "O96", "bonds_angstrom": {"O102": 1.29, "Zn50": 2.019, "Zn52": 2.177}, "bond_angles_degrees": [111.6, 120.0, 127.4], "iao_charge": -0.34, "iao_charge_in_the_clean_stack": -1.38}, {"atom": "O102", "bonds_angstrom": {"O96": 1.29, "Zn49": 2.07, "Zn46": 2.136}, "bond_angles_degrees": [117.1, 118.6, 119.0], "iao_charge": -0.4, "iao_charge_in_the_clean_stack": -0.96}, {"atom": "Ga13", "bonds_angstrom": {"O261": 1.885, "O110": 1.916, "O206": 1.958, "O222": 1.988, "O231": 2.061, "O107": 2.142}, "iao_charge": 1.03, "iao_charge_in_the_clean_stack": 1.02}, {"atom": "In39", "bonds_angstrom": {"O225": 2.082, "O261": 2.136, "O70": 2.156, "O125": 2.191, "O61": 2.28, "O181": 2.308}, "iao_charge": 1.19, "iao_charge_in_the_clean_stack": 1.18}, {"atom": "Zn46", "bonds_angstrom": {"O238": 1.939, "O99": 1.959, "O81": 1.975, "O102": 2.136}, "bond_angles_degrees": [82.5, 84.8, 90.9, 126.5, 128.4, 139.5], "iao_charge": 1.49, "iao_charge_in_the_clean_stack": 1.48}, {"atom": "Zn49", "bonds_angstrom": {"O110": 1.906, "O228": 1.923, "O98": 2.019, "O102": 2.07}, "bond_angles_degrees": [90.2, 93.6, 94.6, 112.9, 114.9, 147.8], "iao_charge": 1.51, "iao_charge_in_the_clean_stack": 1.47}, {"atom": "Zn52", "bonds_angstrom": {"O215": 1.903, "O261": 1.954, "O220": 2.122, "O96": 2.177, "O124": 2.196}, "iao_charge": 1.53, "iao_charge_in_the_clean_stack": 1.5}], "new_bonds_angstrom": {"Ga13–O261": 1.89, "In39–O261": 2.14, "Zn46–O102": 2.14, "Zn49–O102": 2.07, "Zn52–O220": 2.12, "Zn52–O261": 1.95, "O96–O102": 1.29}, "broken_bonds_angstrom": {"Ga13–O102": 4.21, "In39–O102": 4.17, "Zn46–O96": 2.98, "Zn49–O96": 2.9, "Zn52–O102": 3.13}, "largest_move_of_a_host_atom_angstrom": {"within 5 Å": 3.26, "beyond": 0.33}, "hirshfeld_spins": {"O96": 0.48, "O102": 0.44}, "hyperfine_couplings_MHz": [{"atom": "O96", "isotope": "O-17", "isotropic": -54.7, "principal_values": [-237.6, 34.9, 38.5]}, {"atom": "O102", "isotope": "O-17", "isotropic": -49.8, "principal_values": [-216.5, 31.5, 35.7]}, {"atom": "O99", "isotope": "O-17", "isotropic": -3.2, "principal_values": [-7.9, -0.9, -0.8]}, {"atom": "O261", "isotope": "O-17", "isotropic": -1.2, "principal_values": [-5.8, 1.0, 1.1]}], "localised_orbitals": [{"eV": 2.44, "spin": "down", "filling": 0.0, "share_on_the_near_atoms": 0.92, "largest_shares": {"O96": 0.46, "O102": 0.41}}], "included_correction_for_periodic_images_eV": 0.07, "near_atoms_angstrom": {"O181": [0.11, 0.14, 0.04], "Ga27": [0.89, -1.59, -0.22], "Ga36": [-0.42, 1.21, 1.48], "In39": [-1.72, -0.44, -1.24], "Zn43": [2.07, 0.97, 0.35], "O61": [0.13, -1.55, -1.97], "O261": [-2.42, 0.93, 0.24], "O81": [2.64, -0.86, -0.19], "O240": [0.69, -2.11, 1.75], "O69": [1.3, 1.32, 2.24], "O70": [-2.07, -2.08, 0.12], "O225": [-0.82, 0.61, -2.8], "Ga7": [0.37, 1.97, -2.22], "O220": [-1.4, 0.12, 2.66], "O133": [1.28, 2.66, -0.71], "O222": [-0.9, 2.97, 1.21], "O107": [-1.23, 3.0, -1.45], "Zn52": [-3.33, 0.11, 1.76], "Ga13": [-2.59, 2.81, 0.19], "O228": [3.6, 2.06, 1.07], "O125": [-3.27, -1.49, -2.38], "Zn46": [4.01, -1.01, -1.6], "O96": [-4.61, -0.47, 0.1], "Zn50": [-4.05, -2.24, -0.69], "O124": [-3.43, -1.92, 2.61], "O206": [-3.33, 3.18, 1.96], "O238": [3.71, -2.92, -1.73], "O98": [3.96, 2.96, -1.56], "O102": [5.26, 0.05, -0.23], "O110": [-4.29, 3.0, -0.67], "O231": [-2.47, 4.86, 0.04], "Zn49": [5.11, 2.11, -0.13], "O215": [-4.86, 0.74, 2.7], "O99": [4.92, 0.12, -2.92]}}, "change of HSE06's formation energy in a cell of twice the area, eV": 0.01, "higher_forms_without_the_electronic_search": {"r²SCAN": [{"eV_higher": 0.2, "net_spin_moment_mu_B": 1, "new_bonds_angstrom": {"Ga13–O261": 1.89, "In39–O261": 2.12, "Zn49–O102": 2.06, "Zn52–O220": 2.22, "Zn52–O261": 1.92, "O96–O102": 1.32}, "broken_bonds_angstrom": {"Ga13–O102": 3.64, "In39–O102": 3.92, "Zn49–O96": 2.88, "Zn52–O96": 3.06}}, {"eV_higher": 0.26, "net_spin_moment_mu_B": 1, "new_bonds_angstrom": {"Ga10–O231": 2.11, "Ga13–O261": 1.89, "In39–O261": 2.12, "Zn52–O261": 1.9, "O96–O102": 1.34}, "broken_bonds_angstrom": {"Ga13–O102": 4.36, "In39–O102": 4.28, "Zn44–O231": 2.5, "Zn50–O96": 2.96, "Zn52–O96": 2.99, "O67–Hf145": 3.14}}, {"eV_higher": 0.49, "net_spin_moment_mu_B": 1, "new_bonds_angstrom": {"Ga7–O181": 2.3, "In24–O222": 2.47, "Ga27–O234": 2.08, "Ga27–O261": 2.09, "Ga36–O235": 1.92, "In39–O204": 2.26, "In39–O261": 2.33, "O181–O261": 1.33}, "broken_bonds_angstrom": {"Ga8–O235": 2.94, "Ga20–O112": 2.62, "Ga27–O181": 2.85, "Ga36–O181": 2.88, "In39–O61": 3.72, "In39–O181": 2.94}}, {"eV_higher": 0.65, "net_spin_moment_mu_B": 1, "new_bonds_angstrom": {"Ga13–O261": 2.01, "In39–O261": 2.26, "O102–O261": 1.34}, "broken_bonds_angstrom": {"Ga13–O102": 2.62, "In39–O102": 3.03}}, {"eV_higher": 0.71, "net_spin_moment_mu_B": 1, "new_bonds_angstrom": {"Ga22–O68": 2.29, "In24–O222": 2.42, "Ga36–O235": 1.96, "In39–O261": 2.37, "Zn43–O245": 2.17, "O181–O261": 1.32}, "broken_bonds_angstrom": {"Ga8–O235": 2.83, "Ga20–O112": 2.43, "Ga36–O181": 2.81, "In39–O181": 3.07, "Zn43–O133": 3.27}}, {"eV_higher": 0.83, "net_spin_moment_mu_B": 1, "new_bonds_angstrom": {"In39–O261": 2.16, "O102–O261": 1.34}, "broken_bonds_angstrom": {"In39–O102": 2.93}}, {"eV_higher": 1.01, "net_spin_moment_mu_B": 1, "new_bonds_angstrom": {"Ga22–O68": 2.29, "In24–O222": 2.42, "Ga36–O261": 2.07, "Zn43–O245": 2.09, "O181–O261": 1.34}, "broken_bonds_angstrom": {"Ga36–O181": 2.4, "In39–O181": 3.14, "Zn43–O133": 3.37}}]}}, {"charge": "0", "formation_energy_eV": {"HSE06": 0.62, "HISS": 0.5, "r²SCAN": 0.44}, "in_HSE06": {"net_spin_moment_mu_B": 0, "atoms": [{"atom": "O261", "bonds_angstrom": {"Ga36": 1.88, "Ga27": 1.899, "In39": 2.359}, "bond_angles_degrees": [103.1, 112.7, 129.2], "iao_charge": -0.85}, {"atom": "Ga27", "bonds_angstrom": {"O81": 1.89, "O261": 1.899, "O240": 1.926, "O61": 1.93, "O75": 2.009}, "iao_charge": 1.05, "iao_charge_in_the_clean_stack": 1.04}, {"atom": "O181", "bonds_angstrom": {"O61": 1.458, "Hf150": 2.214, "In39": 2.401, "Hf151": 2.659}, "bond_angles_degrees": [63.7, 89.7, 99.7, 102.9, 123.3, 136.0], "iao_charge": -0.45, "iao_charge_in_the_clean_stack": -0.88}, {"atom": "Ga36", "bonds_angstrom": {"O220": 1.839, "O222": 1.844, "O261": 1.88, "O69": 1.884}, "bond_angles_degrees": [99.6, 102.9, 105.5, 106.5, 118.8, 120.6], "iao_charge": 1.08, "iao_charge_in_the_clean_stack": 1.08}, {"atom": "In39", "bonds_angstrom": {"O225": 2.084, "O102": 2.104, "O70": 2.148, "O125": 2.226, "O261": 2.359, "O181": 2.401}, "iao_charge": 1.18, "iao_charge_in_the_clean_stack": 1.18}, {"atom": "O61", "bonds_angstrom": {"O181": 1.458, "Ga27": 1.93, "Hf150": 2.042}, "bond_angles_degrees": [76.5, 114.9, 154.5], "iao_charge": -0.38, "iao_charge_in_the_clean_stack": -0.79}, {"atom": "Zn43", "bonds_angstrom": {"O81": 1.941, "O69": 2.027, "O228": 2.037, "O133": 2.062}, "bond_angles_degrees": [83.6, 93.8, 99.1, 110.1, 118.0, 137.1], "iao_charge": 1.53, "iao_charge_in_the_clean_stack": 1.54}], "new_bonds_angstrom": {"Ga27–O261": 1.9, "Ga36–O261": 1.88, "In39–O261": 2.36, "O61–O181": 1.46, "Hf150–O181": 2.21, "Hf151–O181": 2.66}, "broken_bonds_angstrom": {"Ga27–O181": 2.87, "Ga36–O181": 5.04, "In39–O61": 3.01, "Zn43–O181": 4.85}, "largest_move_of_a_host_atom_angstrom": {"within 5 Å": 3.36, "beyond": 0.29}, "included_correction_for_periodic_images_eV": 0.0, "near_atoms_angstrom": {"O261": [0.0, 0.0, 0.0], "Ga36": [-0.38, 1.11, 1.47], "Ga27": [0.95, -1.64, -0.05], "Zn43": [2.12, 0.96, 0.32], "In39": [-1.9, -0.45, -1.32], "O61": [0.8, -1.6, -1.97], "O102": [-2.64, 0.83, 0.18], "O81": [2.67, -0.86, -0.09], "O69": [1.36, 1.33, 2.16], "O240": [0.64, -2.18, 1.77], "O225": [-0.79, 0.54, -2.78], "O133": [1.3, 2.56, -0.7], "O220": [-1.29, 0.05, 2.67], "Ga7": [0.36, 1.94, -2.22], "O70": [-2.22, -2.02, 0.11], "O222": [-0.92, 2.84, 1.16], "O181": [-0.5, -2.0, -2.49], "O75": [0.45, -3.55, -0.42], "Hf150": [0.71, -0.69, -3.8], "O228": [3.71, 2.04, 1.01], "O125": [-3.41, -1.67, -2.42], "Hf151": [-0.8, -3.7, -4.52]}}, "change of HSE06's formation energy in a cell of twice the area, eV": 0.01, "higher_forms_without_the_electronic_search": {"HSE06": [{"eV_higher": 0.11, "net_spin_moment_mu_B": 0, "new_bonds_angstrom": {"Ga27–O70": 2.16, "Ga27–O261": 1.91, "Ga36–O261": 1.86, "Zn43–O261": 2.13, "O61–O181": 1.46, "Hf150–O181": 2.19, "Hf151–O181": 2.46}, "broken_bonds_angstrom": {"Ga27–O181": 2.89, "Ga36–O181": 5.3, "In39–O61": 3.04, "Zn43–O181": 5.0, "Zn50–O70": 3.26}}], "r²SCAN": [{"eV_higher": 0.1, "net_spin_moment_mu_B": 0, "new_bonds_angstrom": {"Ga27–O70": 2.16, "Ga27–O261": 1.92, "Ga36–O261": 1.86, "In39–O204": 2.49, "Zn43–O261": 2.14, "O61–O181": 1.49, "Hf150–O181": 2.2, "Hf151–O181": 2.45}, "broken_bonds_angstrom": {"Ga27–O181": 2.89, "Ga36–O181": 5.31, "In39–O61": 3.06, "Zn43–O181": 5.03, "Zn50–O70": 3.24}}, {"eV_higher": 0.2, "net_spin_moment_mu_B": 0, "new_bonds_angstrom": {"Ga27–O261": 1.88, "Ga36–O261": 1.87, "In39–O261": 2.33, "Zn43–O245": 2.19, "O61–O181": 1.49, "Hf150–O181": 2.24, "Hf151–O181": 2.67}, "broken_bonds_angstrom": {"Ga27–O181": 2.87, "Ga36–O181": 5.06, "In39–O61": 3.0, "Zn43–O133": 3.23, "Zn43–O181": 5.39}}, {"eV_higher": 0.25, "net_spin_moment_mu_B": 0, "new_bonds_angstrom": {"Ga13–O261": 1.89, "Ga36–O261": 2.14, "In39–O261": 2.18, "Zn46–O102": 2.01, "Zn49–O102": 1.97, "Zn52–O261": 1.97, "O96–O102": 1.47}, "broken_bonds_angstrom": {"Ga13–O102": 4.43, "In39–O102": 4.33, "Zn46–O96": 2.85, "Zn49–O96": 2.68, "Zn52–O102": 2.89}}, {"eV_higher": 0.5, "net_spin_moment_mu_B": 0, "new_bonds_angstrom": {"Ga13–O261": 1.9, "In39–O261": 2.13, "Zn49–O102": 1.99, "Zn52–O261": 1.91, "O96–O102": 1.49}, "broken_bonds_angstrom": {"Ga13–O102": 3.93, "In39–O102": 4.1, "Zn49–O96": 2.72, "Zn52–O96": 2.74}}, {"eV_higher": 0.77, "net_spin_moment_mu_B": 0, "new_bonds_angstrom": {"Ga22–O68": 2.27, "Ga36–O261": 1.85, "Zn42–O69": 2.02, "Zn43–O245": 2.05, "Zn43–O261": 1.93, "O181–O261": 1.45}, "broken_bonds_angstrom": {"Ga36–O181": 2.88, "Zn42–O112": 3.2, "Zn43–O69": 3.11, "Zn43–O133": 3.62, "Zn43–O181": 2.85}}, {"eV_higher": 0.92, "net_spin_moment_mu_B": 0, "new_bonds_angstrom": {"Ga7–O261": 2.26, "Ga36–O261": 1.94, "In39–O204": 2.34, "Zn43–O245": 2.21, "O181–O261": 1.48}, "broken_bonds_angstrom": {"Ga36–O181": 2.71, "In39–O61": 3.52, "Zn43–O133": 3.28, "Zn43–O181": 3.31}}, {"eV_higher": 1.08, "net_spin_moment_mu_B": 0, "new_bonds_angstrom": {"In39–O261": 2.06, "O102–O261": 1.49}, "broken_bonds_angstrom": {"In39–O102": 2.77}}, {"eV_higher": 1.19, "net_spin_moment_mu_B": 0, "new_bonds_angstrom": {"Ga13–O261": 1.93, "In39–O261": 2.47, "Zn53–O261": 2.25, "O107–O261": 1.43}, "broken_bonds_angstrom": {"Ga13–O107": 2.76, "Ga13–O231": 2.53, "O125–Hf155": 2.92}}, {"eV_higher": 1.38, "net_spin_moment_mu_B": 0, "new_bonds_angstrom": {"Ga13–O261": 1.91, "In39–O261": 2.13, "Zn54–O96": 2.07, "O102–O261": 1.48}, "broken_bonds_angstrom": {"Ga6–O93": 2.58, "Ga13–O102": 2.8, "In39–O102": 2.58, "Zn50–O96": 2.91, "Zn54–O103": 2.43}}]}}, {"charge": "−1", "formation_energy_eV": {"HSE06": 3.5, "HISS": 4.05, "r²SCAN": 2.25}, "in_HSE06": {"net_spin_moment_mu_B": 1, "atoms": [{"atom": "O261", "bonds_angstrom": {"Ga7": 1.904, "Ga10": 1.942, "Zn43": 2.142, "In38": 2.184}, "bond_angles_degrees": [89.2, 92.7, 98.6, 107.3, 126.8, 147.7], "iao_charge": -0.88}, {"atom": "O133", "bonds_angstrom": {"Ga31": 1.969, "Hf157": 2.223, "Hf152": 2.262}, "bond_angles_degrees": [95.0, 101.8, 157.8], "iao_charge": -0.59, "iao_charge_in_the_clean_stack": -0.88}, {"atom": "O111", "bonds_angstrom": {"Hf152": 2.081, "Hf151": 2.09, "Hf157": 2.189}, "bond_angles_degrees": [101.4, 105.4, 146.9], "iao_charge": -0.62, "iao_charge_in_the_clean_stack": -0.76}, {"atom": "Ga6", "bonds_angstrom": {"O234": 1.884, "O118": 1.889, "O75": 1.901, "O203": 1.909, "O240": 2.175}, "iao_charge": 1.08, "iao_charge_in_the_clean_stack": 1.07}, {"atom": "O93", "bonds_angstrom": {"In24": 2.132, "In32": 2.147, "In37": 2.177}, "bond_angles_degrees": [99.0, 100.3, 136.0], "iao_charge": -0.87, "iao_charge_in_the_clean_stack": -0.83}, {"atom": "Ga7", "bonds_angstrom": {"O225": 1.9, "O261": 1.904, "O74": 1.914, "O224": 1.992, "O107": 1.997}, "iao_charge": 1.05, "iao_charge_in_the_clean_stack": 1.06}, {"atom": "Ga10", "bonds_angstrom": {"O222": 1.852, "O203": 1.852, "O261": 1.942, "O107": 1.974, "O233": 1.984}, "iao_charge": 1.09, "iao_charge_in_the_clean_stack": 1.09}, {"atom": "In32", "bonds_angstrom": {"O230": 2.096, "O233": 2.101, "O93": 2.147, "O70": 2.195, "O231": 2.302}, "iao_charge": 1.19, "iao_charge_in_the_clean_stack": 1.19}], "new_bonds_angstrom": {"Ga7–O261": 1.9, "Ga10–O261": 1.94, "Ga31–O133": 1.97, "In32–O233": 2.1, "In38–O261": 2.18, "Zn43–O261": 2.14, "O133–Hf152": 2.26, "O133–Hf157": 2.22, "Hf150–O207": 2.53}, "broken_bonds_angstrom": {"Ga6–O93": 2.64, "Ga7–O133": 3.25, "Ga10–O133": 3.45, "In32–O75": 2.71, "In32–O192": 2.64, "In38–O133": 4.0, "Zn43–O133": 5.52, "Hf151–O207": 3.06}, "largest_move_of_a_host_atom_angstrom": {"within 5 Å": 3.51, "beyond": 0.48}, "hirshfeld_spins": {"O133": 0.55, "O111": 0.38}, "hyperfine_couplings_MHz": [{"atom": "O133", "isotope": "O-17", "isotropic": -64.1, "principal_values": [-254.6, 30.8, 31.5]}, {"atom": "O111", "isotope": "O-17", "isotropic": -55.0, "principal_values": [-194.9, 14.8, 15.2]}, {"atom": "Ga31", "isotope": "Ga-69", "isotropic": -44.2, "principal_values": [-45.3, -44.6, -42.6]}, {"atom": "O200", "isotope": "O-17", "isotropic": -6.7, "principal_values": [-18.1, -1.1, -1.0]}], "included_correction_for_periodic_images_eV": 0.04, "near_atoms_angstrom": {"O181": [0.13, 0.12, 0.09], "Ga27": [0.95, -1.62, -0.2], "Ga36": [-0.38, 1.18, 1.53], "In39": [-1.71, -0.45, -1.23], "Zn43": [2.08, 0.96, 0.33], "O61": [0.07, -1.55, -1.88], "O102": [-2.55, 0.86, 0.24], "O81": [2.69, -0.86, -0.16], "O240": [0.67, -2.19, 1.76], "O69": [1.36, 1.41, 2.22], "O220": [-1.26, 0.05, 2.69], "O225": [-0.8, 0.59, -2.8], "O70": [-2.16, -2.06, 0.14], "Ga7": [0.39, 1.97, -2.27], "O261": [1.32, 2.64, -0.74], "O222": [-0.91, 2.91, 1.15], "In37": [-1.42, -2.13, 2.16], "O74": [1.84, 0.87, -2.85], "O107": [-1.13, 3.03, -1.51], "O75": [0.82, -3.51, -0.37], "Ga10": [-0.02, 3.91, -0.12], "In32": [-1.81, -4.15, -0.4], "Ga6": [1.2, -4.26, 1.34], "O93": [-1.41, -4.26, 1.71], "In38": [2.96, 3.85, 0.03], "O224": [-0.22, 2.87, -3.93], "O234": [3.02, -3.78, 1.25], "Ga31": [1.24, -4.55, -1.91], "O203": [1.26, 4.94, 0.73], "O231": [-2.68, 4.79, 0.13], "Hf152": [-1.22, 4.55, -2.96], "O230": [-3.78, -3.98, -1.1], "O233": [-0.43, 5.5, -1.24], "O118": [1.07, -4.65, 3.18], "O133": [0.97, 5.02, -3.24], "Hf151": [-1.11, -3.66, -4.74], "In24": [-2.6, 5.05, 2.23], "Hf157": [1.16, 3.95, -5.18], "O111": [-0.46, 5.36, -4.72]}}, "higher_forms_without_the_electronic_search": {"HSE06": [{"eV_higher": 0.12, "net_spin_moment_mu_B": 1, "new_bonds_angstrom": {"Ga7–O181": 2.08, "Ga7–O261": 1.89, "Ga10–O261": 1.95, "Ga31–O133": 1.98, "In32–O233": 2.1, "In38–O261": 2.1, "Zn43–O261": 2.18, "O133–Hf152": 2.25, "O133–Hf157": 2.21, "Hf150–O207": 2.57}, "broken_bonds_angstrom": {"Ga6–O93": 2.55, "Ga7–O133": 3.73, "Ga7–O224": 2.83, "Ga10–O133": 3.43, "Ga13–O107": 2.46, "In32–O75": 2.67, "In38–O133": 4.0, "Zn43–O133": 5.62, "Hf151–O207": 3.05}}], "r²SCAN": [{"eV_higher": 0.09, "net_spin_moment_mu_B": 1, "new_bonds_angstrom": {"Ga7–O181": 2.07, "Ga7–O261": 1.89, "Ga10–O261": 1.94, "Ga31–O133": 1.96, "In32–O233": 2.12, "In38–O261": 2.11, "Zn43–O261": 2.2, "O133–Hf152": 2.27, "O133–Hf157": 2.19, "Hf150–O207": 2.61}, "broken_bonds_angstrom": {"Ga7–O133": 3.71, "Ga7–O224": 2.81, "Ga10–O133": 3.44, "In32–O75": 2.64, "In38–O133": 4.01, "Zn43–O133": 5.61, "Hf151–O207": 2.97}}, {"eV_higher": 0.53, "net_spin_moment_mu_B": 1, "new_bonds_angstrom": {"Ga7–O261": 1.94, "Ga10–O261": 1.95, "Ga31–O133": 1.9, "In32–O233": 2.2, "In38–O261": 2.25, "Zn43–O261": 2.15, "O108–Hf148": 2.63, "O133–Hf157": 2.15, "O133–Hf169": 2.11, "Hf150–O207": 2.48}, "broken_bonds_angstrom": {"Ga7–O133": 3.4, "Ga10–O133": 3.62, "In38–O98": 2.67, "In38–O133": 3.86, "Zn43–O133": 5.31, "O67–Hf145": 3.1, "O125–Hf155": 2.9, "Hf151–O207": 3.06}}, {"eV_higher": 0.56, "net_spin_moment_mu_B": 1, "new_bonds_angstrom": {"Ga7–O261": 1.95, "In32–O233": 2.23, "Ga36–O261": 2.03, "In37–O181": 2.38, "Zn43–O261": 2.01}, "broken_bonds_angstrom": {"Zn43–O133": 3.42, "Zn43–O181": 2.98}}]}}, {"charge": "−2", "formation_energy_eV": {"HSE06": 5.1, "HISS": 6.05, "r²SCAN": 3.11}, "in_HSE06": {"net_spin_moment_mu_B": 0, "atoms": [{"atom": "O261", "bonds_angstrom": {"Ga7": 1.914, "Ga10": 1.955, "Zn43": 2.108, "In38": 2.187}, "bond_angles_degrees": [89.8, 92.7, 96.9, 109.1, 128.6, 145.6], "iao_charge": -0.89}, {"atom": "Ga6", "bonds_angstrom": {"O234": 1.881, "O75": 1.883, "O118": 1.895, "O203": 1.905, "O240": 2.188}, "iao_charge": 1.08, "iao_charge_in_the_clean_stack": 1.07}, {"atom": "O93", "bonds_angstrom": {"In24": 2.123, "In32": 2.157, "In37": 2.17}, "bond_angles_degrees": [98.3, 100.1, 138.6], "iao_charge": -0.88, "iao_charge_in_the_clean_stack": -0.83}, {"atom": "Ga7", "bonds_angstrom": {"O225": 1.903, "O261": 1.914, "O74": 1.928, "O107": 1.984, "O224": 1.993}, "iao_charge": 1.05, "iao_charge_in_the_clean_stack": 1.06}, {"atom": "O133", "bonds_angstrom": {"Ga31": 1.88, "Hf152": 2.157, "Hf157": 2.182}, "bond_angles_degrees": [92.5, 104.2, 153.2], "iao_charge": -0.82, "iao_charge_in_the_clean_stack": -0.88}, {"atom": "Ga10", "bonds_angstrom": {"O203": 1.862, "O222": 1.863, "O107": 1.945, "O261": 1.955, "O233": 1.982}, "iao_charge": 1.09, "iao_charge_in_the_clean_stack": 1.09}, {"atom": "Ga13", "bonds_angstrom": {"O102": 1.904, "O110": 1.91, "O206": 1.931, "O222": 1.956, "O231": 2.024}, "iao_charge": 1.03, "iao_charge_in_the_clean_stack": 1.02}, {"atom": "O107", "bonds_angstrom": {"Ga10": 1.945, "Ga7": 1.984, "Hf152": 2.148}, "bond_angles_degrees": [95.0, 99.4, 101.0], "iao_charge": -0.81, "iao_charge_in_the_clean_stack": -0.79}], "new_bonds_angstrom": {"Ga7–O261": 1.91, "Ga10–O261": 1.96, "Ga31–O133": 1.88, "In32–O233": 2.06, "In38–O261": 2.19, "Zn43–O261": 2.11, "O133–Hf152": 2.16, "O133–Hf157": 2.18, "Hf150–O207": 2.42, "Hf177–O200": 2.33}, "broken_bonds_angstrom": {"Ga6–O93": 2.75, "Ga7–O133": 3.17, "Ga10–O133": 3.33, "Ga13–O107": 2.46, "In32–O75": 2.82, "In32–O192": 2.72, "In38–O133": 3.93, "Zn43–O133": 5.45, "Hf151–O207": 3.32, "Hf177–O232": 3.01}, "largest_move_of_a_host_atom_angstrom": {"within 5 Å": 3.47, "beyond": 0.83}, "included_correction_for_periodic_images_eV": 0.12, "near_atoms_angstrom": {"O181": [0.12, 0.1, 0.12], "Ga27": [0.95, -1.63, -0.19], "Ga36": [-0.4, 1.21, 1.52], "In39": [-1.71, -0.42, -1.21], "Zn43": [2.05, 0.97, 0.31], "O61": [0.04, -1.55, -1.85], "O102": [-2.55, 0.88, 0.26], "O81": [2.69, -0.85, -0.16], "O240": [0.67, -2.2, 1.76], "O225": [-0.8, 0.61, -2.78], "O69": [1.34, 1.42, 2.24], "O220": [-1.26, 0.06, 2.7], "O70": [-2.18, -2.04, 0.15], "O261": [1.3, 2.64, -0.75], "Ga7": [0.38, 2.02, -2.31], "O222": [-0.92, 2.93, 1.12], "In37": [-1.43, -2.11, 2.16], "O74": [1.83, 0.86, -2.84], "O75": [0.9, -3.51, -0.37], "O107": [-1.11, 3.1, -1.58], "Ga13": [-2.69, 2.78, 0.29], "Ga10": [-0.04, 3.94, -0.18], "In32": [-1.85, -4.14, -0.37], "Ga6": [1.25, -4.26, 1.32], "O93": [-1.47, -4.24, 1.75], "In38": [2.95, 3.85, 0.02], "O224": [-0.23, 2.89, -4.0], "O206": [-3.27, 3.06, 2.11], "O234": [3.07, -3.78, 1.29], "Ga31": [1.25, -4.57, -1.95], "O203": [1.25, 4.93, 0.71], "O110": [-4.34, 2.89, -0.66], "O231": [-2.73, 4.8, 0.17], "O233": [-0.49, -5.44, -1.22], "Hf152": [-1.17, 4.66, -3.04], "O118": [1.06, -4.66, 3.16], "O133": [0.95, 5.03, -3.16], "In24": [-2.63, 5.06, 2.26], "Hf157": [1.1, 4.09, -5.12]}}, "higher_forms_without_the_electronic_search": {"r²SCAN": [{"eV_higher": 0.35, "net_spin_moment_mu_B": 0, "new_bonds_angstrom": {"Ga7–O86": 2.08, "Ga7–O261": 1.92, "Ga10–O261": 1.99, "Ga31–O133": 1.94, "In32–O233": 2.01, "In38–O261": 2.2, "Zn43–O261": 2.0, "Zn56–O93": 2.21, "O106–Hf162": 2.7, "O133–Hf152": 2.19}, "broken_bonds_angstrom": {"Ga6–O93": 2.99, "Ga7–O107": 2.98, "Ga7–O225": 2.96, "In32–O75": 3.31, "In32–O192": 2.94, "In38–O133": 3.12, "Zn43–O133": 4.49, "Zn56–O83": 2.5}}]}}], "agreement_of_the_functionals": {"formation_energies_of_one_sign": "3 of 5"}, "run_times": ["r²SCAN relaxation in our DFT code, 47 runs (260 to 261 atoms): 111 to 2,044 s each on 16 vCPUs (AMD EPYC, AMD EPYC 9755, AMD EPYC 9R45, Intel Xeon, Intel Xeon 6975P-C, Intel Xeon Platinum 8488C).", "search of the defect's forms with the learned potential PET-MAD, 2 runs (261 atoms): 369 to 524 s each on 16 vCPUs (AMD EPYC, Intel Xeon).", "r²SCAN single point with a search for lower states in our DFT code, 9 runs (260 to 261 atoms): 174 to 1,294 s each on 32 vCPUs (AMD EPYC, Intel Xeon).", "r²SCAN rough single points on the proposed forms in our DFT code, 8 runs (261 atoms): 182 to 627 s each on 16 vCPUs (AMD EPYC, Intel Xeon).", "relaxations with a learned potential, and not DFT, 10 runs (261 atoms): 7 to 21 s each on one shared H100.", "HSE06 relaxation in our DFT code, 9 runs (260 to 261 atoms): 387 to 2,382 s each on 32 vCPUs (AMD EPYC, Intel Xeon).", "HSE06 single point with a search for lower states in our DFT code, 4 runs (260 to 261 atoms): 1,134 to 4,639 s each on 32 vCPUs (AMD EPYC).", "HSE06 single point with a search for lower states in our DFT code, 5 runs (261 atoms): 60 to 71 s each on one H100.", "HISS single point with a search for lower states in our DFT code, 6 runs (260 to 261 atoms): 1,342 to 2,941 s each on 32 vCPUs (AMD EPYC, AMD EPYC 9755, Intel Xeon).", "TASK single point with a search for lower states in our DFT code, 6 runs (260 to 261 atoms): 203 to 729 s each on 32 vCPUs (AMD EPYC, Intel Xeon).", "HSE06 relaxation in our DFT code (520 atoms): 54 s on one H200.", "HSE06 relaxation in our DFT code, 5 runs (521 atoms): 77 to 161 s each on one H100."]}